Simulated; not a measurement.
{"formula": "HfGeMoO6", "space_group": "P4_2nm", "property": "effective masses", "method": {"name": "r²SCAN+U without spin–orbit coupling or phonons, as the bare bands' conductivity masses, averaged over each edge's carriers at 300 K", "program": "The DFT code and BoltzTraP2 26.3.1"}, "notes": ["A carrier's mass is the harmonic mean over directions.", "The distance to the next band is the least at one k-point, among the states within 0.1 eV of the edge.", "The moments are held in their order, which a real crystal may have lost at 300 K. Another order, even of nearly the same energy, can halve or double a heavy mass.", "These masses can depend strongly on the U, and with the same U two codes differed by a quarter in one of our tests. Real carriers in such a crystal may hop as small polarons, which are left out.", "The remaining notes are on the crystal's structure and ground state.", "The gap in r²SCAN+U may be too narrow, but a U on Mo or W can also open a gap in a crystal that is really a metal.", "r²SCAN+U can choose the wrong magnetic order, or give one to a crystal that really has none."], "caution": "Some of these results are doubtful; see the notes after them.", "structure": {"cell": {"a": 4.65, "c": 9.259}, "sites": [["Hf", "2a", 0, 0, 0], ["Ge", "2a", 0, 0, 0.3376], ["Mo", "2a", 0, 0, 0.6715], ["O", "4c", 0.1868, 0.1868, 0.4942], ["O", "4c", 0.1936, 0.1936, 0.1813], ["O", "4c", 0.2117, 0.2117, 0.8365]], "relaxed_in": "r²SCAN+U (U = 2.7 eV on Mo)", "starting_structure": "a calculated one from the Alexandria database"}, "values": {"electron_mass_mₑ": 6.8, "electron_masses_by_direction_mₑ": {"in the ab plane": 5.1, "along c": 20}, "electron_density_of_states_mass_mₑ": 14, "effective_density_of_conduction_states_at_300_K_per_cm3": 1.3e+21, "distance_to_the_next_conduction_band_of_its_spin_eV": 0.0, "hole_mass_mₑ": 9.7, "hole_masses_by_direction_mₑ": {"in the ab plane": 7.6, "along c": 21}, "hole_density_of_states_mass_mₑ": 16, "effective_density_of_valence_states_at_300_K_per_cm3": 1.6e+21, "distance_to_the_next_valence_band_of_its_spin_eV": 0.0}, "ground_state": {"method": "r²SCAN+U", "program": "dft", "energy_above_hull_meV_per_atom": 80, "magnetic_order": "antiferromagnetic"}, "notes_on_the_results": {"notes": ["The magnetic cell is twice as large as the crystal's primitive cell. That folds the bands, so the next band can be the same one, brought from another wavevector."], "on_the_method": {"known_error": "We have no test on magnets or on bands as narrow as its electrons' and holes', whose masses depend strongly on the functional and the U, and whose real carriers often hop as small polarons."}}, "run_times": {"this_property": ["r²SCAN+U single point with band energies, 7 runs (36 atoms, 100 k-points, spin-polarised): from 16 s (bands at 2 k-points) to 6.5 min (bands at 320 k-points) on 16 vCPUs (AMD EPYC), summing to 19 min.", "BoltzTraP2, band interpolation and Boltzmann transport (36 atoms, 8 bands, 238 irreducible k-points): 9 s on 4 vCPUs (AMD EPYC).", "Together these used 5.0 vCPU-hours."]}}